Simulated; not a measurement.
{"formula": "FeTiO3", "space_group": "Cmcm", "property": "band gap", "method": {"name": "HSE06, without phonons or spin–orbit coupling", "program": "dft", "known_error": "In our tests on 44 magnetic insulators of 3d metals, HSE06 missed the measured gap, mostly an edge of absorption, by 0.7 eV on average, and was usually too wide."}, "notes": ["Whether the gap is direct is judged in the zone of the magnetic cell, which is twice as large as the crystal's primitive cell and folds its bands.", "The remaining notes are on the crystal's structure and ground state.", "r²SCAN+U can choose the wrong magnetic order, or give one to a crystal that really has none."], "caution": "The crystal's structure or ground state is in some doubt; see the notes after the results.", "structure": {"cell": {"a": 5.331, "b": 10.402, "c": 5.334}, "sites": [["Fe", "4c", 0, 0.0875, 0.25], ["Ti", "4c", 0, 0.4348, 0.25], ["O", "4c", 0, 0.2695, 0.25], ["O", "8e", 0.2625, 0, 0]], "relaxed_in": "r²SCAN+U (U = 2.5 eV on Fe and 1.4 eV on Ti)", "starting_structure": "a calculated one from the Materials Project"}, "values": {"band_gap_eV": 2.45, "gap_type": "indirect", "least_direct_gap_eV": 2.51, "sizes_of_the_largest_moments_within_atomic_spheres_μB": {"Fe": 3.28}}, "measured": ["Measured on FeTiO3 (R-3): ordered moment 4 μB (for Fe, approximate, neutron diffraction).", "Measured on FeTiO3 (ilmenite, R-3): ordered moment 4 μB (for Fe)."], "ground_state": {"method": "r²SCAN+U", "program": "dft", "energy_above_hull_meV_per_atom": 76, "band_gap_eV": 1.92, "magnetic_order": "antiferromagnetic"}, "notes_on_the_results": {"notes": ["The remaining notes are on the crystal's structure and ground state.", "The crystal's relaxation began in space group P-1 with 10 atoms in the primitive cell, and ended within 0.03 Å of the higher symmetry of space group Cmcm.", "The crystal lies 76 meV per atom above another structure of this formula, one from the Materials Project in space group P-1."]}, "run_times": {"this_property": ["HSE06 single point with band energies (20 atoms, 24 k-points, bands at 5 k-points, spin-polarised): 37 s on 16 vCPUs (AMD EPYC)."]}}